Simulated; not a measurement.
{"formula": "YHfFe10", "space_group": "Pmmm", "property": "electric field gradients and quadrupole couplings", "method": {"name": "r²SCAN", "program": "dft", "known_error": "In our tests on 74 crystals, none a known magnet or with a U, 83 quadrupole couplings lay typically 10% from the measured ones, but small ones can be far off, and in four salts with nearly degenerate d orbitals Fe's Mössbauer splittings were mostly 1.6 to 3 times too large."}, "notes": ["The gradients are for atoms at rest. Vzz is the tensor's principal value of largest size. A coupling is the size of eQVzz/h, for the isotope's tabulated quadrupole moment Q (Stone, IAEA, INDC(NDS)-0833, 2021). A site's number counts its element's sites in the structure's order.", "Spin–orbit coupling is left out, which can move the gradients at and beside Hf. In our tests it moved some heavy elements' by next to nothing, and Bi's in Bi₂Se₃ by over half.", "The gradients are those of the magnetic state, whose order, uneven filling of the orbitals or slight distortion can give a site a gradient or an asymmetry that the structure's symmetry forbids. Where it makes a site's atoms differ, the largest is given. An NQR line leaves out the hyperfine field of that order, which would split it.", "The remaining notes are on the crystal's structure and ground state.", "r²SCAN puts the magnetic metals Cr, Fe and Co too low in energy beside many of their compounds, so one that has been made can seem unstable, most of all where that element is among its competing phases.", "r²SCAN can give a metal moments that are too large, or that the real one lacks, and can choose the wrong order."], "values": {"sites": {"Y": {"Vzz_1e21_V_per_m2": 7.26, "asymmetry": 0.01}, "Hf": {"Vzz_1e21_V_per_m2": 25.9, "asymmetry": 0.11, "Vzz_axis": "along a", "isotope": "177Hf", "quadrupole_coupling_size_MHz": 2114, "highest_NQR_line_MHz": 452}, "Fe1": {"Vzz_1e21_V_per_m2": 7.12, "asymmetry": 0.76}, "Fe2": {"Vzz_1e21_V_per_m2": -8.82, "asymmetry": 0.49}, "Fe3": {"Vzz_1e21_V_per_m2": -6.73, "asymmetry": 0.09}, "Fe4": {"Vzz_1e21_V_per_m2": -6.67, "asymmetry": 0.33}, "Fe5": {"Vzz_1e21_V_per_m2": 6.85, "asymmetry": 0.73}}}, "structure": {"cell": {"a": 3.971, "b": 4.973, "c": 8.676}, "sites": [["Y", "1a", 0, 0, 0], ["Hf", "1g", 0, 0.5, 0.5], ["Fe", "1d", 0.5, 0, 0.5], ["Fe", "1f", 0.5, 0.5, 0], ["Fe", "2q", 0, 0, 0.3394], ["Fe", "2r", 0, 0.5, 0.1771], ["Fe", "4v", 0.5, 0.2531, 0.2575]], "relaxed_in": "r²SCAN", "starting_structure": "a calculated one from the Alexandria database"}, "ground_state": {"method": "r²SCAN", "program": "dft", "energy_above_hull_meV_per_atom": 73, "magnetic_order": "ferrimagnetic"}, "notes_on_the_results": {"notes": ["At Y, Fe1, Fe2, Fe3, Fe4 and Fe5, a coarser mesh of k-points may change the gradient by up to a quarter, or by 0.04 × 10²¹ V/m² where it is small."]}, "run_times": {"this_property": ["r²SCAN single point with electric field gradients, 2 runs (12 atoms, spin-polarised): 47 s (504 k-points) and 87 s (1,080 k-points) on 16 vCPUs (AMD EPYC)."]}}